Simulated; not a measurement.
{"formula": "KCrW2O8", "space_group": "P-3m1", "property": "band gap", "method": {"name": "HSE06, without phonons or spin–orbit coupling, but for the values that name the coupling", "program": "dft", "known_error": "In our tests on 44 magnetic insulators of 3d metals, HSE06 missed the measured gap, mostly an edge of absorption, by 0.7 eV on average, and was usually too wide."}, "notes": ["Whether the gap is direct is judged in the zone of the magnetic cell, which is twice as large as the crystal's primitive cell and folds its bands.", "Excitations within a partly filled d shell can absorb light far below this gap.", "That is with the moments along c, and is only an estimate, since a magnet's band edges may be other states in the two methods.", "The remaining notes are on the crystal's structure and ground state.", "r²SCAN+U can choose the wrong magnetic order, or give one to a crystal that really has none."], "structure": {"cell": {"a": 5.673, "c": 7.009}, "sites": [["K", "1a", 0, 0, 0], ["Cr", "1b", 0, 0, 0.5], ["W", "2d", "1/3", "2/3", 0.2549], ["O", "2d", "1/3", "2/3", 1.0064], ["O", "6i", 0.1605, 0.8395, 0.3342]], "relaxed_in": "r²SCAN+U (U = 1 eV on Cr and 3 eV on W)", "starting_structure": "a calculated one from the Open Quantum Materials Database"}, "values": {"band_gap_eV": 4.67, "gap_type": "indirect", "least_direct_gap_eV": 4.84, "band_gap_with_spin_orbit_eV": 4.62, "sizes_of_the_largest_moments_within_atomic_spheres_μB": {"Cr": 2.41}}, "ground_state": {"method": "r²SCAN+U", "program": "dft", "energy_above_hull_meV_per_atom": 35, "band_gap_eV": 3.37, "band_gap_with_spin_orbit_eV": 3.32, "magnetic_order": "antiferromagnetic"}, "notes_on_the_results": {"notes": ["The gap with spin–orbit coupling is HSE06's, less the 0.05 eV that the coupling takes from the gap in r²SCAN+U on this structure."]}, "run_times": {"this_property": ["HSE06 single point with band energies (24 atoms, 16 k-points, bands at 6 k-points, spin-polarised): 36 s on 16 vCPUs (AMD EPYC)."]}}